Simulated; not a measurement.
{"formula": "MgFe4(PO4)4", "space_group": "P-1", "property": "orbital make-up of the electronic states", "method": {"name": "r²SCAN+U (U = 2.5 eV on Fe), with Löwdin's projections of the states", "program": "our DFT code", "known_error": "In our tests on eleven compounds of Cr to Ni, VASP's U, which acts on other orbitals than our DFT code's, gave the d states 1 to 9 points more of the valence edge, in one made the lowest empty state another band's, and moved the d states' centre up by up to 0.4 eV and the anion's p down by up to 0.6 in the five where those were compared, while another choice of orbitals often changes a share by 10 to 60% of itself."}, "notes": ["Our DFT code projects the states on free atoms' orbitals, made orthogonal by Löwdin's method, and our own script averages over energy, so counts and shares are approximate.", "A shell's centre is the mean energy of the middle 80% of its filled states, over all its element's atoms, and its marks are the means around their 10% and 90% points. Its count includes its share of the bonds, so a formally empty shell has one too.", "What a shell has below the lowest energy that is counted, as in the 2s bands of N, O and F, is left out, so its count can be short.", "Energies are from the valence-band top, and states are counted down to −12 eV. A shell may have gaps between its marks, so its centre is a mean and needn't be a level. Weight in a distant band can pull a mark far out, and the centre too.", "The U lowers the filled states of the shell that it acts on and raises the empty ones, so these figures depend on its size.", "The shares of the highest filled and the lowest empty state are means over any states that are degenerate with them. Those within 0.3 eV can differ, since a flatter band nearby can outweigh that state.", "The rest of the states lies in shells that aren't named, such as most elements' outer s, or in no orbital, as between the atoms. Most metals' empty p shells aren't projected on, so their neighbours' counts and shares take in part of that weight.", "The remaining notes are on the crystal's structure and ground state.", "In our tests on oxides, the gap in r²SCAN with a U missed measured ones by 0.5 eV on average, and was about as often too wide as too narrow.", "r²SCAN+U can choose the wrong magnetic order, or give one to a crystal that really has none."], "caution": "The crystal's structure or ground state is in some doubt; see the notes after the results.", "values": {"filled_shells": {"Fe 3d": {"electrons_per_atom": 5.9, "centre_eV": -5.33, "lower_mark_eV": -8.8, "upper_mark_eV": -1.1}, "P 3p": {"electrons_per_atom": 1.0, "centre_eV": -7.09, "lower_mark_eV": -8.6, "upper_mark_eV": -4.4}, "O 2p": {"electrons_per_atom": 5.1, "centre_eV": -4.94, "lower_mark_eV": -8.4, "upper_mark_eV": -2.4}}, "shares_within_0.3_eV_of_the_valence_band_top_percent": {"Fe 3d": 92, "O 2p": 7, "the rest": 1}, "shares_within_0.3_eV_of_the_conduction_band_bottom_percent": {"Fe 3d": 89, "O 2p": 9, "P 3p": 1, "the rest": 1}, "shares_of_the_highest_filled_state_percent": {"Fe 3d": 91, "O 2p": 7, "the rest": 1}, "shares_of_the_lowest_empty_state_percent": {"Fe 3d": 91, "O 2p": 7, "P 3p": 1, "the rest": 2}}, "structure": {"cell": {"a": 4.813, "b": 5.899, "c": 10.027, "alpha": 89.83, "beta": 92.9, "gamma": 90.48}, "sites": [["Mg", "1a", 0, 0, 0], ["Fe", "2i", 0.0336, 0.2556, 0.2912], ["Fe", "2i", 0.4772, 0.2542, 0.7634], ["P", "2i", 0.0885, 0.7538, 0.4086], ["P", "2i", 0.4084, 0.7525, 0.9023], ["O", "2i", 0.1869, 0.7522, 0.5561], ["O", "2i", 0.2159, 0.5459, 0.3348], ["O", "2i", 0.219, 0.9603, 0.3342], ["O", "2i", 0.2236, 0.2479, 0.605], ["O", "2i", 0.2419, 0.9593, 0.8381], ["O", "2i", 0.2765, 0.2283, 0.1098], ["O", "2i", 0.2718, 0.5558, 0.8231], ["O", "2i", 0.3201, 0.7577, 0.0475]], "relaxed_in": "r²SCAN+U (U = 2.5 eV on Fe)", "starting_structure": "a calculated one from the Materials Project"}, "ground_state": {"method": "r²SCAN+U", "program": "our DFT code", "energy_above_hull_meV_per_atom": 45, "magnetic_order": "antiferromagnetic"}, "notes_on_the_results": {"notes": ["The remaining notes are on the crystal's structure and ground state.", "The electrons with a U may settle in several states, and this is the lowest that a search found in this cell."]}, "run_times": {"this_property": ["Our DFT code, r²SCAN+U single point with density of states (25 atoms, 90 k-points, 720-point k-mesh for the density of states, spin-polarised): 15 min on 16 vCPUs (Intel Xeon)."]}}